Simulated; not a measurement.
{"material": "amorphous Ge₃₇Sb₅Se₅₈", "family": "infrared chalcogenide glasses", "design": {"base": "Se", "second": "Sb", "second_percent": 5, "third": "Ge", "third_percent": 37, "fourth": null, "fourth_percent": 0}, "nominal_atomic_percent": {"Ge": 37.0, "Sb": 5.0, "Se": 58.0}, "method": "One cell of this glass, which learned potentials quenched from the melt and DFT then relaxed. One cell's values scatter about the glass's. The melts were cooled under a load, which was chosen to bring six trial glasses near their measured densities. So fast a quench leaves more disorder than a real glass has, and the composition may really crystallise or unmix. VASP then calculated the cells in r²SCAN+rVV10 at one k-point, without spin. A cell counts as relaxed if no force is over 0.15 eV/Å. A learned potential proposes how the ions follow a strain or a field, and directions in which it slides are pinned. That can leave one cell's modulus a fifth too high. The moduli are Voigt's averages, an upper bound. Neighbours are counted within 0.4 Å of the sum of their covalent radii but not across four-membered rings, and their means are over the atoms. The mean bond length averages each kind of bond's median. The formation energy is from the elements' crystals and molecules, whose runs had their own cutoff and k-meshes, with no correction. The electrons' responses are plain r²SCAN's. The spectrum is of independent electrons on a finer mesh, with the empty bands raised by HSE06's shift. Tauc's line is fitted where α is 100,000 to 400,000 per cm. The index is at 1550 nm, from that spectrum alone. The index leaves out the defects' absorption, below the Tauc gap or under 0.25 eV in r²SCAN. A nearly gapless cell's index can be a fifth from the others'.", "check_against_measurements": {"summary": "Against measurements on chalcogenide films and glasses, this method's mean error, and its root-mean-square error in a change, were: density 3% low and 4% (32 cases, and 1 with no value); Young's modulus 14% low and 20% (32 cases); index 7% high and 11% (18 cases); dielectric constant κ 4% high and 24% (8 cases, and 2 with no value); Tauc gap 22% low and 29% (27 cases). Over amorphous materials of all sorts, they were 1% high and 2% for 50 bond lengths, and 1% high and 13% for 53 coordination numbers. Between like materials the Tauc gap did no better than predicting no change. There were too few cases to judge dielectric constant κ. No formation energy or thermal conductivity was compared.", "properties": {"density": {"bar": "met", "least_change_taken_as_resolved": "10%"}, "Young's modulus": {"bar": "missed, with an error in a change of 20%, against a bar of 13% and 44% for predicting no change", "least_change_taken_as_resolved": "22%"}, "refractive index": {"bar": "missed, with an error in a change of 11%, against a bar of 3.5% and 22% for predicting no change", "least_change_taken_as_resolved": "13%"}, "mean bond length": {"bar": "missed, with an error in a change of 2.7% among films, against a bar of 2% and 22% for predicting no change", "least_change_taken_as_resolved": "4%"}, "mean coordination number": {"bar": "missed, with an error in a change of 13% (15% among films), against a bar of 10% and 69% for predicting no change", "least_change_taken_as_resolved": "17%"}}, "failed": {"Tauc gap, between like materials": "an error in a change of 29%, against a bar of 9% and 24% for predicting no change"}}, "atoms_in_the_cell": {"Ge": 37, "Sb": 4, "Se": 58}, "density_g_per_cm3": 4.697, "youngs_modulus_gpa": 23.249, "mean_coordination": 2.747, "mean_bond_length_angstrom": 2.448, "formation_energy_ev_per_atom": -0.174, "static_dielectric_constant": 16.334, "refractive_index": 2.966, "tauc_gap_ev": 1.403, "bulk_modulus_gpa": 20.137, "shear_modulus_gpa": 8.89, "electronic_dielectric_constant": 8.367, "hse06_gap_between_levels_at_gamma_ev": 1.5, "failures": [], "structure_from_the_learned_potential": {"cubic_cell_side_angstrom": 14.031, "positions_angstrom": {"Ge": [[12.309, 1.974, 7.555], [2.693, 6.364, 3.93], [12.767, 13.904, 8.777], [3.481, 11.232, 13.457], [10.517, 1.345, 13.832], [6.899, 4.932, 7.883], [4.541, 0.464, 0.217], [3.161, 11.62, 3.463], [8.31, 8.216, 2.611], [3.286, 13.859, 7.611], [12.944, 7.585, 12.146], [9.638, 12.011, 8.929], [7.501, 12.706, 11.973], [9.896, 4.867, 2.398], [7.202, 1.907, 2.387], [8.985, 2.884, 6.796], [10.136, 7.908, 9.892], [6.922, 9.444, 13.593], [1.528, 2.255, 9.33], [7.141, 6.055, 11.704], [6.22, 13.499, 5.01], [1.806, 3.268, 13.093], [2.412, 4.382, 1.305], [10.913, 9.561, 4.233], [13.215, 9.184, 8.847], [3.605, 7.453, 11.671], [0.497, 9.522, 4.471], [2.034, 9.378, 0.489], [8.235, 11.003, 5.929], [3.09, 8.025, 7.221], [12.925, 13.663, 1.573], [10.887, 13.313, 5.903], [13.882, 1.861, 13.645], [0.497, 13.502, 5.216], [5.64, 10.767, 7.272], [4.072, 2.51, 4.165], [4.649, 5.371, 6.866]], "Sb": [[6.774, 2.343, 11.755], [12.871, 5.527, 9.093], [13.767, 11.682, 12.559], [12.707, 6.677, 1.951]], "Se": [[8.607, 8.614, 4.972], [7.812, 5.934, 2.213], [9.483, 2.531, 2.812], [7.109, 6.781, 9.411], [10.324, 9.125, 1.805], [6.314, 3.159, 4.199], [3.571, 9.971, 8.394], [13.728, 10.024, 0.519], [8.577, 4.214, 12.096], [10.015, 10.158, 7.551], [2.518, 9.073, 2.948], [0.855, 13.67, 0.103], [3.764, 2.037, 8.729], [12.835, 1.998, 1.78], [6.245, 9.081, 1.812], [0.779, 0.022, 9.95], [6.041, 2.585, 0.377], [2.731, 2.14, 2.256], [7.1, 2.708, 8.554], [3.386, 1.729, 12.368], [9.951, 12.027, 4.147], [1.976, 7.199, 13.566], [0.494, 7.451, 10.137], [11.353, 5.815, 4.041], [10.762, 3.336, 8.599], [0.526, 4.891, 2.725], [7.848, 11.171, 10.174], [11.272, 5.87, 11.101], [0.419, 2.899, 7.292], [4.819, 7.433, 5.608], [1.16, 4.089, 10.918], [8.443, 7.836, 12.705], [9.099, 13.78, 7.41], [11.339, 12.874, 10.344], [8.139, 11.48, 13.891], [3.801, 0.306, 5.01], [12.216, 1.868, 12.047], [3.007, 4.078, 5.601], [5.322, 13.507, 11.908], [12.862, 12.301, 6.924], [11.623, 7.434, 7.792], [0.93, 7.831, 6.276], [8.834, 0.678, 11.698], [11.081, 12.937, 0.348], [11.248, 5.152, 0.45], [13.429, 12.268, 3.361], [6.839, 13.654, 2.512], [11.75, 1.411, 5.285], [5.487, 13.028, 8.164], [5.322, 11.135, 4.682], [5.019, 9.66, 12.186], [1.841, 11.36, 5.574], [2.0, 11.009, 11.5], [5.057, 5.671, 12.654], [4.216, 5.64, 2.079], [3.178, 6.066, 8.584], [11.811, 9.545, 11.039], [8.54, 5.302, 6.287]]}}, "structure_relaxed_by_dft": {"cubic_cell_side_angstrom": 13.996, "positions_angstrom": {"Ge": [[12.285, 1.989, 7.582], [2.678, 6.295, 3.937], [12.751, 13.874, 8.752], [3.448, 11.222, 13.371], [10.479, 1.318, 13.804], [6.872, 4.901, 7.856], [4.537, 0.433, 0.232], [3.169, 11.603, 3.372], [8.327, 8.244, 2.593], [3.282, 13.771, 7.714], [12.977, 7.607, 12.177], [9.616, 12.008, 8.921], [7.481, 12.659, 11.934], [9.91, 4.844, 2.424], [7.145, 1.951, 2.398], [8.99, 2.861, 6.773], [10.135, 7.876, 9.86], [6.917, 9.403, 13.526], [1.528, 2.275, 9.384], [7.16, 6.011, 11.673], [6.204, 13.493, 5.058], [1.795, 3.268, 13.095], [2.426, 4.286, 1.341], [10.898, 9.704, 4.245], [13.158, 9.277, 8.892], [3.63, 7.38, 11.563], [0.507, 9.465, 4.345], [2.03, 9.32, 0.424], [8.16, 10.954, 5.932], [3.039, 7.994, 7.188], [12.869, 13.566, 1.511], [10.844, 13.354, 5.891], [13.806, 1.9, 13.614], [0.482, 13.484, 5.103], [5.632, 10.684, 7.247], [4.017, 2.446, 4.188], [4.632, 5.308, 6.824]], "Sb": [[6.744, 2.323, 11.705], [12.925, 5.589, 9.067], [13.673, 11.607, 12.475], [12.784, 6.633, 2.147]], "Se": [[8.604, 8.606, 4.961], [7.846, 5.952, 2.196], [9.443, 2.508, 2.799], [7.07, 6.761, 9.366], [10.34, 9.174, 1.808], [6.247, 3.158, 4.259], [3.518, 9.946, 8.361], [13.67, 9.98, 0.494], [8.596, 4.171, 12.03], [10.0, 10.167, 7.518], [2.582, 9.06, 2.867], [0.838, 13.659, 0.064], [3.771, 2.006, 8.776], [12.678, 1.935, 1.767], [6.22, 8.994, 1.77], [0.756, 0.067, 10.019], [6.007, 2.612, 0.376], [2.756, 2.016, 2.228], [7.077, 2.66, 8.505], [3.273, 1.634, 12.355], [9.861, 12.131, 4.117], [1.952, 7.129, 13.449], [0.522, 7.526, 10.108], [11.325, 5.728, 4.137], [10.75, 3.392, 8.613], [0.554, 4.727, 2.812], [7.861, 11.093, 10.17], [11.297, 5.87, 11.067], [0.464, 2.857, 7.304], [4.79, 7.398, 5.58], [1.201, 4.17, 10.93], [8.469, 7.808, 12.641], [9.11, 13.842, 7.478], [11.342, 12.82, 10.326], [8.048, 11.468, 13.907], [3.74, 0.279, 5.1], [12.15, 1.962, 12.005], [2.935, 4.063, 5.569], [5.322, 13.503, 11.814], [12.819, 12.286, 6.863], [11.648, 7.486, 7.76], [0.877, 7.835, 6.232], [8.81, 0.65, 11.613], [11.056, 12.83, 0.236], [11.324, 5.223, 0.525], [13.405, 12.163, 3.278], [6.744, 13.667, 2.517], [11.721, 1.494, 5.286], [5.56, 12.981, 8.12], [5.318, 11.132, 4.631], [5.011, 9.635, 12.129], [1.813, 11.334, 5.482], [1.954, 10.939, 11.422], [5.096, 5.671, 12.667], [4.206, 5.58, 2.08], [3.123, 6.003, 8.523], [11.751, 9.569, 11.107], [8.503, 5.275, 6.247]]}}, "run_times": ["melt and quench on a learned NEP in LAMMPS, and an anneal on PET-MAD-S 1.6, 6 runs (99 to 101 atoms): 696 to 2,013 s each on 4 vCPUs (AMD EPYC, Intel Xeon).", "r²SCAN+rVV10 relaxation in VASP, 6 runs (99 to 101 atoms): 324 to 1,508 s each on 16 vCPUs (AMD EPYC, Intel Xeon).", "r²SCAN response to a field in VASP, 4 runs (99 to 101 atoms): 1,054 to 2,129 s each on 16 vCPUs (AMD EPYC, Intel Xeon).", "r²SCAN+rVV10 force constants in VASP, 4 runs (99 to 101 atoms): 508 to 758 s each on 16 vCPUs (AMD EPYC).", "r²SCAN+rVV10 elastic constants in VASP, 6 runs (99 to 101 atoms): 630 to 1,256 s each on 16 vCPUs (AMD EPYC, Intel Xeon).", "HSE06 levels in VASP, 4 runs (99 to 101 atoms): 144 to 219 s each on 16 vCPUs (AMD EPYC, Intel Xeon).", "r²SCAN optical spectrum in VASP, 4 runs (99 to 101 atoms): 339 to 449 s each on 16 vCPUs (AMD EPYC, Intel Xeon)."]}